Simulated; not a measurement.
{"formula": "LuScO3", "space_group": "Pnma", "property": "orbital make-up of the electronic states", "method": {"name": "r²SCAN, with Löwdin's projections of the states", "program": "our DFT code", "known_error": "In our tests on 61 crystals, our DFT code and VASP agreed within 0.05 eV on a centre and 1 point on a share nine times in ten, but another choice of orbitals often changes a share by 10 to 60% of itself, and typically moves a centre by 0.1 eV, or by 0.3 for an early metal's d and 0.7 for a metal's p."}, "notes": ["Our DFT code projects the states on free atoms' orbitals, made orthogonal by Löwdin's method, and our own script averages over energy, so counts and shares are approximate.", "A shell's centre is the mean energy of the middle 80% of its filled states, over all its element's atoms, and its marks are the means around their 10% and 90% points. Its count includes its share of the bonds, so a formally empty shell has one too.", "What a shell has below the lowest energy that is counted, as in the 2s bands of N, O and F, is left out, so its count can be short.", "Energies are from the valence-band top, and states are counted down to −12 eV. A shell may have gaps between its marks, so its centre is a mean and needn't be a level. Weight in a distant band can pull a mark far out, and the centre too.", "The shares of the highest filled and the lowest empty state are means over any states that are degenerate with them. Those within 0.3 eV can differ, since a flatter band nearby can outweigh that state.", "The rest of the states lies in shells that aren't named, such as most elements' outer s, or in no orbital, as between the atoms. Most metals' empty p shells aren't projected on, so their neighbours' counts and shares take in part of that weight.", "The d shells of Lu and Sc are wide enough to take in part of the neighbours' states, so their weight in the filled states can be too high.", "r²SCAN puts Lu's filled 4f levels too high, so their centre is too shallow, and their share of the highest filled states can be too high.", "These states are calculated without spin–orbit coupling, which would split Lu 4f.", "The remaining notes are on the crystal's structure and ground state.", "The gap in r²SCAN is typically 20 to 30% too narrow, by our tests."], "values": {"filled_shells": {"Lu 5d": {"electrons_per_atom": 1.2, "centre_eV": -2.33, "lower_mark_eV": -3.5, "upper_mark_eV": -0.8}, "Lu 4f": {"electrons_per_atom": 14.0, "centre_eV": -1.75, "lower_mark_eV": -2.2, "upper_mark_eV": -1.2}, "Sc 3d": {"electrons_per_atom": 1.2, "centre_eV": -2.36, "lower_mark_eV": -3.5, "upper_mark_eV": -0.9}, "O 2p": {"electrons_per_atom": 5.0, "centre_eV": -1.76, "lower_mark_eV": -3.3, "upper_mark_eV": -0.4}}, "shares_within_0.3_eV_of_the_valence_band_top_percent": {"O 2p": 87, "Lu 4f": 8, "Sc 3d": 2, "Lu 5d": 1, "the rest": 2}, "shares_within_0.3_eV_of_the_conduction_band_bottom_percent": {"Sc 3d": 76, "Lu 5d": 14, "O 2p": 7, "the rest": 2}, "shares_of_the_highest_filled_state_percent": {"O 2p": 97, "Lu 5d": 1, "Lu 4f": 1, "the rest": 1}, "shares_of_the_lowest_empty_state_percent": {"Sc 3d": 67, "Lu 5d": 22, "O 2p": 9, "the rest": 2}}, "structure": {"cell": {"a": 5.647, "b": 7.896, "c": 5.338}, "sites": [["Lu", "4c", 0.0639, 0.25, 0.4772], ["Sc", "4a", 0, 0, 0], ["O", "4c", 0.4362, 0.25, 0.6392], ["O", "8d", 0.1922, 0.5729, 0.6887]], "relaxed_in": "r²SCAN", "starting_structure": "a calculated one from the Materials Project"}, "ground_state": {"method": "r²SCAN", "program": "our DFT code", "energy_above_hull_meV_per_atom": 43, "magnetic_order": "none"}, "run_times": {"this_property": ["Our DFT code, r²SCAN single point with density of states (20 atoms, 100 k-points, 770-point k-mesh for the density of states): 28 s on 16 vCPUs (AMD EPYC)."]}}